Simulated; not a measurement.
{"formula": "Mg14FeCrO16", "space_group": "Pmmm", "property": "altermagnetism and spin splitting", "method": {"name": "r²SCAN+U (U = 2.5 eV on Fe and 1 eV on Cr)", "program": "dft", "known_error": "Its classing of a given order agreed with a second analysis for all 137 antiferromagnets in our tests, so it is as sure as the calculated order and structure."}, "notes": ["In the calculated order, spins are opposed in all of the Cr–Cr pairs at 4.22 Å and in all of the Fe–Fe pairs at 4.22 Å. The real crystal's pattern can be another.", "The remaining notes are on the crystal's structure and ground state.", "In our tests on oxides, the gap in r²SCAN with a U missed measured ones by 0.5 eV on average, and was about as often too wide as too narrow.", "r²SCAN+U can choose the wrong magnetic order, or give one to a crystal that really has none.", "With a U, an order of the d orbitals can distort a crystal far more than it really does."], "caution": "The crystal's structure or ground state is in some doubt; see the notes after the results.", "values": {"is_altermagnet": false, "largest_spin_moment_within_a_sphere_μB": 3.41}, "structure": {"cell": {"a": 4.223, "b": 8.365, "c": 8.571}, "sites": [["Mg", "1a", 0, 0, 0], ["Mg", "1g", 0, 0.5, 0.5], ["Mg", "2o", 0.5, 0.2493, 0], ["Mg", "2p", 0.5, 0.2499, 0.5], ["Mg", "2s", 0.5, 0, 0.2505], ["Mg", "2t", 0.5, 0.5, 0.254], ["Mg", "4u", 0, 0.2507, 0.2508], ["Fe", "1c", 0, 0, 0.5], ["Cr", "1e", 0, 0.5, 0], ["O", "1b", 0.5, 0, 0], ["O", "1d", 0.5, 0, 0.5], ["O", "1f", 0.5, 0.5, 0], ["O", "1h", 0.5, 0.5, 0.5], ["O", "2m", 0, 0.2526, 0], ["O", "2n", 0, 0.2481, 0.5], ["O", "2q", 0, 0, 0.241], ["O", "2r", 0, 0.5, 0.2651], ["O", "4v", 0.5, 0.2501, 0.2498]], "relaxed_in": "r²SCAN+U (U = 2.5 eV on Fe and 1 eV on Cr)", "starting_structure": "a calculated one from the Materials Project"}, "ground_state": {"method": "r²SCAN+U", "program": "dft", "energy_above_hull_meV_per_atom": 59, "magnetic_order": "antiferromagnetic"}, "notes_on_the_results": {"notes": ["It isn't an altermagnet, since a translation takes one spin's atoms to the other's, which makes the two spins' bands the same at every k-point. None of the orders that were searched is one.", "The remaining notes are on the crystal's structure and ground state.", "The crystal's relaxation began in space group P4/mmm with 32 atoms in the primitive cell, and didn't keep that symmetry.", "The lowest calculated mixture of competing phases rests on the fitted energy of Fe, with which that metal's compounds are usually off by 0.1 eV for each of its atoms, and seldom by over 0.3. Alloys and other metal-rich compounds of Fe are left out in r²SCAN+U, and one of them might lower the mixture."]}}